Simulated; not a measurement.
{"formula": "ZrCu3Zn2", "space_group": "P6_3/mmc", "property": "relaxed structure and formation energy", "method": {"name": "r²SCAN", "program": "dft", "known_error": "On alloys and other crystals with few anions or none in our tests, it missed measured formation enthalpies by 0.05 eV per atom and volumes by 1.5% on average. Its competing phases and elements may have used any of our builds. Put on one zero, their energies agreed within 0.13 meV per atom in nine of ten, but about one magnetic run in fifty ended in another state."}, "notes": ["A learned potential took the relaxation's first steps, and DFT finished it. No distortion of lower symmetry was looked for, except any that an order of spins or orbitals brings, so the crystal may be unstable against one.", "The hull is built from a list of measured and predicted phases of these elements, in the same method. Most of those were relaxed by a learned potential and then loosely by DFT, which in a few left the potential's cell as it was.", "In our tests the cohesive energies of 22 transition metals missed by 0.4 eV per atom on average, and a compound carries its elements' errors in proportion.", "The states at the Fermi level are averaged over about 0.1 eV.", "A label such as Cu1 counts that element's sites, in the structure's order.", "The formation energy is relative to ω-Zr (lower in r²SCAN than its usual form), fcc Cu and hcp Zn.", "Our list of phases has no other structure of this formula, so none was compared."], "structure": {"cell": {"a": 4.134, "c": 11.541}, "sites": [["Zr", "2b", 0, 0, 0.25], ["Cu", "2a", 0, 0, 0], ["Cu", "4f", "1/3", "2/3", 0.137], ["Zn", "4f", "1/3", "2/3", 0.5802]], "relaxed_in": "r²SCAN", "before_relaxation": {"source": "a calculated one from the Alexandria database", "space_group": "P6_3/mmc", "cell": {"a": 4.192, "c": 11.625}, "sites": [["Zr", "2b", 0, 0, 0.25], ["Cu", "2a", 0, 0, 0], ["Cu", "4f", "1/3", "2/3", 0.137], ["Zn", "4f", "1/3", "2/3", 0.5841]]}}, "values": {"formation_energy_eV_per_atom": -0.171, "energy_above_hull_meV_per_atom": 38, "cohesive_energy_eV_per_atom": 3.56, "band_gap_eV": 0.0, "states_at_fermi_level_per_eV_per_atom": 0.46, "unenhanced_sommerfeld_coefficient_mJ_per_K2_per_mol_of_atoms": 1.07, "density_g_per_cm3": 8.02, "volume_Å3_per_atom": 14.23, "magnetic_order": "none", "dimensions_of_bonding": 3, "is_polar": false, "nearest_neighbours_Å": {"Cu–Zn": 2.48, "Zr–Cu": 2.72}, "neighbours": {"Zr": "8 Cu (6 at 2.72 and 2 at 2.89 Å) and 6 Zn at 3.09 Å", "Cu1": "6 Zn at 2.56 Å, 6 Cu at 2.86 Å and 2 Zr at 2.89 Å", "Cu2": "4 Zn (3 at 2.48 and 1 at 2.51 Å), 4 Cu (1 at 2.61 and 3 at 2.86 Å) and 3 Zr at 2.72 Å", "Zn": "7 Cu (3 at 2.48, 1 at 2.51 and 3 at 2.56 Å), 3 Zn at 3.02 Å and 3 Zr at 3.09 Å"}, "lowest_mixture_of_other_formulas": [{"formula": "ZrCu4Zn", "space_group": "F-43m", "share_of_atoms": 0.489, "formation_energy_eV_per_atom": -0.177, "structure_is_from": "Alexandria"}, {"formula": "Zr6Cu7Zn16", "space_group": "Fm-3m", "share_of_atoms": 0.411, "formation_energy_eV_per_atom": -0.281, "structure_is_from": "the Materials Project"}, {"formula": "Cu3Zn", "space_group": "Pm-3m", "share_of_atoms": 0.099, "formation_energy_eV_per_atom": -0.076, "structure_is_by_analogy": true}], "energy_above_that_mixture_meV_per_atom": 38}, "notes_on_the_results": {"notes": ["No lower state came from starting with parallel or opposed spins."]}, "run_times": {"relaxation_and_ground_state": ["The learned potential PET-MAD, first guess at the structure, which DFT may not use (12 atoms): 9 s on 4 vCPUs (Intel Xeon).", "r²SCAN single point, 9 runs (12 atoms): from 10 s (300 k-points, light settings) to 29 s (243 k-points, spin-polarised, light settings) on 4 vCPUs (Intel Xeon), summing to 2.7 min.", "r²SCAN single point, 3 runs (24 atoms, spin-polarised, light settings): from 21 s to 43 s (both of those: 150 k-points) on 16 vCPUs (Intel Xeon), summing to 95 s.", "r²SCAN relaxation, 2 runs (12 atoms): 11 s (720 k-points, 4 steps) and 18 s (324 k-points, 6 steps) on 16 vCPUs (Intel Xeon).", "r²SCAN single point with band energies (12 atoms, 400 k-points, bands at 128 k-points): 17 s on 16 vCPUs (Intel Xeon).", "Together these used 49 vCPU-minutes."]}}